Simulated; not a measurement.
{"formula": "LaSF", "space_group": "P6_3/mmc", "property": "spin–orbit splittings at the band edges", "method": {"name": "r²SCAN with spin–orbit coupling", "program": "dft", "known_error": "In our tests on 11 semiconductors with no atom heavier than tellurium, r²SCAN's split-off energies were typically 5% under the measured ones (in Carrier and Wei, arXiv:cond-mat/0403409), while its gaps are usually too narrow, and its spin splittings have had only one test against measurement (Sakano et al., arXiv:1205.3005)."}, "notes": ["The bands, and so the gap, were made self-consistent with spin–orbit coupling, with no atom moved.", "The crystal has an inversion, which with time reversal keeps every level twofold, so no band's spins are split.", "The remaining notes are on the crystal's structure and ground state.", "The gap in r²SCAN is typically 20 to 30% too narrow, by our tests."], "caution": "The crystal's structure or ground state is in some doubt; see the notes after the results.", "values": {"r²SCAN_gap_without_the_coupling_eV": 2.34, "r²SCAN_gap_with_the_coupling_eV": 2.32, "valence_top_at": "Γ", "conduction_bottom_at": "Γ", "valence_split_off_energy_eV": 0.17, "valence_spin_splitting_meV": 0, "valence_spin_splitting_coefficient_α_eV_Å": 0, "conduction_spin_splitting_meV": 0, "conduction_spin_splitting_coefficient_α_eV_Å": 0}, "measured": ["Measured on LaSF (P4/nmm): band gap 2.71 eV (powder, diffuse reflectance)."], "structure": {"cell": {"a": 4.175, "c": 7.806}, "sites": [["La", "2c", "1/3", "2/3", 0.25], ["S", "2a", 0, 0, 0], ["F", "2d", "1/3", "2/3", 0.75]], "relaxed_in": "r²SCAN", "starting_structure": "a calculated one from the Open Quantum Materials Database"}, "ground_state": {"method": "r²SCAN", "program": "dft", "energy_above_hull_meV_per_atom": 30, "magnetic_order": "none"}, "notes_on_the_results": {"notes": ["Without the coupling, the valence edge at Γ has three levels within 218 meV. With it, the second pair of levels there lies 182 meV lower than the first, and the third 318 meV lower. That fits one threefold level which the crystal field has split, with a split-off energy of 171 meV, though the levels' orbitals weren't examined.", "Without the coupling, the conduction edge isn't a threefold level that lies clear of the other bands, so it gets no split-off energy.", "The remaining notes are on the crystal's structure and ground state.", "The crystal lies 30 meV per atom above another structure of this formula, a measured one (COD 1521890) in space group P4/nmm."]}, "run_times": {"this_property": ["r²SCAN+SOC single point with band energies (6 atoms, 108 k-points, with a search for the band edges over many further k-points): 5 s on 16 vCPUs (AMD EPYC)."]}}